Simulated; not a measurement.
{"property": "how strain changes a hop's barrier", "host": "zinc-blende BAs", "formula": "BAs", "defect": "an interstitial Ge", "symbol": "Ge_i", "method": "Plane-wave PAW DFT, in a supercell of 256 sites with one k-point away from Γ, Gaussian smearing of 0.01 eV and no symmetry, at 0 K and without vibrations, dispersion or spin–orbit coupling. The starts are the lowest form and the highest saddle of the lowest path for long-range travel that a search with elastic bands had found in r²SCAN, without strain and with an older build. r²SCAN relaxed the atoms to 0.005 eV/Å without strain, and to 0.01 at each strain of the series. The saddle, to twice those forces, came from a minimum-mode search that tested its curvature and order once but not its ends, and was mostly followed by relaxations across that mode and our own Newton steps along it. HSE06 and PBEsol each moved the atoms again, without strain. Each method has its own lattice and elastic constants, and its cutoff's middle is 450 eV in r²SCAN, 390 eV in HSE06 and 390 eV in PBEsol. Each relaxed cell was searched for lower electronic states. A strained one starts from the unstrained structure and magnetic order, so another form may come lower under strain. Dipoles come from the stress less the perfect supercell's, averaged over the defect's own symmetry.", "known_error": "This kind missed its check against measurements. The main methods missed five measured migration volumes, all small, by 93% of their mean size on average. Only one was in a host with a gap, germanium, where r²SCAN has the right sign but over twice the size. No saddle's anisotropy was checked. A migration volume can depend on the supercell's size, mostly in oxides and Ge. In r²SCAN a larger supercell changed 13 of 77 migration volumes by over 10% and 0.5 Å³, with a median of 19% among those. Ten of them were among the 32 in oxides, and two among the five in Ge.", "definitions": "Strain and stress are positive in tension. The conventional cell's a lies along x and its b in the plane of x and y, and tensors are listed as xx, yy, zz, yz, xz and xy. The elastic dipole is minus the formation energy's slope in the strain, with the atoms' chemical potentials fixed. The relaxation volume is that energy's slope in the pressure, where 1 Å³ is 6.24 meV/GPa. It's the crystal's change of volume at a fixed number of sites. An atom's listed neighbours are only its nearest, and may leave out bonds that are over about a tenth longer. The barrier is the saddle's energy over the lowest form's, which needn't lie beside it, and leaves out the defect's formation. The migration dipole is the saddle's less the mean over the lowest form's orientations, and a positive migration volume means that pressure raises the barrier. Under biaxial strain the crystal is a film on the named plane with a free face, and under uniaxial stress a bar along the named direction with free sides, both by linear elasticity. Slopes are for the printed orientation under each equivalent plane or direction. The series takes at each sign the one that lowers the energy most, as if the defect could turn, and does so for the form and the saddle separately, so it gives the easiest copy of this hop, which needn't be enough for long-range travel. The barrier's slopes hold only while a strain splits the lowest form's orientations by less than kT.", "notes": ["This charge needn't be the stable one at a given Fermi level.", "At a uniaxial strain of +1% in r²SCAN, the saddle may have changed its form, as an atom moved 0.24 Å and its energy is 21 meV higher than the stresses account for."], "host_crystal": {"space_group": "F-43m", "a_b_c_Å": {"r²SCAN": [4.785, 4.785, 4.785], "HSE06": [4.771, 4.771, 4.771], "PBEsol": [4.768, 4.768, 4.768]}, "volume_per_atom_Å3": {"r²SCAN": 13.69, "HSE06": 13.58, "PBEsol": 13.55}, "bulk_modulus_GPa": {"r²SCAN": 140, "HSE06": 146, "PBEsol": 140}, "elastic_constants_in_r²SCAN_GPa": {"C11": 289, "C12": 66, "C44": 157}, "band_gap_eV": {"r²SCAN": 1.38, "HSE06": 1.82, "PBEsol": 1.08}, "gap_under_pressure_meV_per_GPa": {"r²SCAN": -7.0, "HSE06": -6.7, "PBEsol": -7.1}}, "lowest_form": {"charge": 0, "net_spin_μB": 0, "structure_in_r²SCAN": {"point_group_within_0.04_Å": "m", "in_words": "One Ge has 1 B at 2.13 Å and 3 As at 2.32 Å, and lies 0.79 Å from a site of B, which in the perfect crystal has 4 neighbours at a mean 2.07 Å. One B has 1 B at 1.57 Å and 2 As at 1.93 to 1.95 Å, and lies 0.74 Å from a site of B, which in the perfect crystal has 4 neighbours at a mean 2.07 Å. One B has 1 B at 1.57 Å, 2 As at 1.99 Å and 1 Ge at 2.13 Å, and lies 0.91 Å from a site of B, which in the perfect crystal has 4 neighbours at a mean 2.07 Å. The host's other largest moves are As by 0.62 Å.", "nearest_atoms_Å": ["B 0.77 0.77 0.82", "B 0.35 0.35 -0.63", "Ge -1.12 -1.12 -0.19", "As 2.05 2.05 1.47", "As -0.39 -0.39 1.89", "As 1.99 -0.53 -1.34", "As -0.53 1.99 -1.33", "As -0.28 -2.99 -1.29", "As -2.99 -0.28 -1.29"]}, "Bader_charges_and_volumes_in_r²SCAN": "Ge +0.56 e and 14.6 Å³; B -0.26 e and 10.0 Å³; B +0.37 e and 7.2 Å³; the perfect host's As -0.21 e and 18.7 Å³; the perfect host's B +0.21 e and 8.7 Å³", "elastic_dipole_eV": {"r²SCAN": [20.6, 20.6, 41.2, 1.5, 1.5, -2.3], "HSE06": [21.3, 21.3, 41.3, 1.3, 1.3, -2.1], "PBEsol": [20.2, 20.2, 38.3, 1.6, 1.6, -2.1]}, "relaxation_volume_Å3": {"r²SCAN": 31.3, "HSE06": 30.8, "PBEsol": 29.9}}, "saddle": {"charge": 0, "net_spin_μB": 0, "structure_in_r²SCAN": {"point_group_within_0.04_Å": "1", "in_words": "One Ge lies between the sites, with 1 B at 1.89 Å and 2 As at 2.29 to 2.38 Å. One B has 1 Ge at 1.89 Å and 2 As at 1.93 to 1.97 Å, and lies 0.75 Å from a site of B, which in the perfect crystal has 4 neighbours at a mean 2.07 Å. The host's other largest moves are As by 0.59 Å, As by 0.41 Å and As by 0.30 Å.", "nearest_atoms_Å": ["B 0.42 0.83 0.19", "Ge -0.42 -0.83 -0.19", "As 1.63 1.45 1.55", "As -0.86 1.66 -1.05", "As -1.10 -1.46 1.90", "As 1.76 -1.26 -1.05"]}, "Bader_charges_and_volumes_in_r²SCAN": "Ge +0.39 e and 13.8 Å³; B -0.15 e and 10.5 Å³", "elastic_dipole_eV": {"r²SCAN": [18.6, 33.0, 22.5, -6.2, -4.9, 5.5], "HSE06": [19.1, 33.8, 22.8, -5.9, -4.8, 4.7], "PBEsol": [19.1, 31.8, 20.4, -2.5, -4.3, 0.8]}, "relaxation_volume_Å3": {"r²SCAN": 28.2, "HSE06": 27.8, "PBEsol": 27.1}}, "hop": {"largest_moves_between_its_ends": "Ge by (1.3, 0.0, -1.3) Å, As by (1.0, -0.4, -0.3) Å and As by (0.3, 0.4, -1.0) Å", "barrier_eV": {"r²SCAN": 2.02, "HSE06": 2.01, "PBEsol": 1.61}, "migration_dipole_eV": {"r²SCAN": [-8.9, 5.5, -5.0, -6.2, -4.9, 5.5], "HSE06": [-8.8, 5.8, -5.1, -5.9, -4.8, 4.7], "PBEsol": [-7.1, 5.6, -5.9, -2.5, -4.3, 0.8]}, "migration_volume_Å3": {"r²SCAN": -3.2, "HSE06": -3.0, "PBEsol": -2.8}, "slopes_of_the_barrier": {"meV_per_%_of_biaxial_strain": {"(0 0 1)": {"r²SCAN": 11, "HSE06": 6, "PBEsol": -15}, "(0 1 0)": {"r²SCAN": 164, "HSE06": 167, "PBEsol": 159}, "(1 0 0)": {"r²SCAN": -46, "HSE06": -49, "PBEsol": -34}}, "meV_per_%_of_strain_under_uniaxial_stress": {"[1 1 0]": {"r²SCAN": -51, "HSE06": -45, "PBEsol": -15}, "[1 -1 0]": {"r²SCAN": 61, "HSE06": 50, "PBEsol": 1}, "[1 0 -1]": {"r²SCAN": 31, "HSE06": 33, "PBEsol": 34}, "[0 1 1]": {"r²SCAN": 41, "HSE06": 36, "PBEsol": 9}, "[0 1 -1]": {"r²SCAN": -86, "HSE06": -85, "PBEsol": -42}, "[1 0 1]": {"r²SCAN": 130, "HSE06": 131, "PBEsol": 122}}}, "classical_rates_with_an_assumed_prefactor_of_1e13_per_s": {"at_400_°C": {"log10_of_hops_per_s": {"r²SCAN": -2.1, "HSE06": -2.1, "PBEsol": 0.9}, "factor_at_1_GPa_of_pressure": {"r²SCAN": 1.4, "HSE06": 1.4, "PBEsol": 1.4}, "range_of_the_methods_in_decades": 3.0}}}, "agreement_of_the_methods": "Each of the defect's volumes and slopes has 3 methods. Of the 12 that aren't close to zero, they differ on the sign of 1 (the biaxial slope for the barrier on (0 0 1)), and their range is a median 21% of the largest size.", "series_in_r²SCAN": {"hydrostatic_pressure": {"volume_change_%": [-1.5, 0.0, 1.5], "pressure_GPa": [2.18, 0.0, -2.04], "lowest_form": {"change_in_formation_energy_meV": [418, 0, -407], "mean_distance_from_Ge_to_its_1_nearest_B_Å": [2.128, 2.131, 2.134]}, "saddle": {"change_in_formation_energy_meV": [377, 0, -364], "mean_distance_from_Ge_to_its_1_nearest_B_Å": [1.891, 1.894, 1.898]}, "barrier_eV": [1.976, 2.017, 2.06]}, "biaxial_strain_on_(0 0 1)_unless_another_is_named": {"strain_%": [-2.0, -1.0, 0.0, 1.0, 2.0], "stress_GPa": [-7.02, -3.38, 0.0, 3.12, 6.01], "volume_change_per_unit_strain": 1.54, "lowest_form": {"plane": ["(0 0 1)", "(0 0 1)", null, "(0 1 0)", "(0 1 0)"], "change_in_formation_energy_meV": [445, 223, 0, -522, -1041], "mean_distance_from_Ge_to_its_1_nearest_B_Å": [2.124, 2.127, 2.131, 2.135, 2.14]}, "saddle": {"plane": ["(0 1 0)", "(0 1 0)", null, "(1 0 0)", "(1 0 0)"], "change_in_formation_energy_meV": [525, 261, 0, -468, -927], "mean_distance_from_Ge_to_its_1_nearest_B_Å": [1.884, 1.889, 1.894, 1.898, 1.903]}, "barrier_eV": [2.097, 2.055, 2.017, 2.071, 2.131]}, "uniaxial_stress_along_[1 1 0]_unless_another_is_named": {"strain_%": [-1.0, 0.0, 1.0], "stress_GPa": [-3.29, 0.0, 3.1], "volume_change_per_unit_strain": 0.76, "lowest_form": {"direction": ["[1 1 0]", null, "[0 1 1]"], "change_in_formation_energy_meV": [84, 0, -280], "mean_distance_from_Ge_to_its_1_nearest_B_Å": [2.132, 2.131, 2.14]}, "saddle": {"direction": ["[1 0 1]", null, "[0 1 -1]"], "change_in_formation_energy_meV": [75, 0, -270], "mean_distance_from_Ge_to_its_1_nearest_B_Å": [1.891, 1.894, 1.9]}, "barrier_eV": [2.008, 2.017, 2.027]}}, "run_times": ["r²SCAN relaxation and search for lower states of the perfect supercell, in the DFT code (256 atoms): 276 s on 16 vCPUs (AMD EPYC).", "r²SCAN relaxation and search for lower states, in the DFT code (257 atoms): 241 s on 16 vCPUs (Intel Xeon).", "r²SCAN relaxations and searches for lower states under strain of the perfect supercell, in the DFT code, 8 runs (256 atoms): 385 to 2,230 s each on 16 vCPUs (AMD EPYC, Intel Xeon).", "r²SCAN relaxations and searches for lower states under strain, in the DFT code (257 atoms): 4,984 s on 16 vCPUs (Intel Xeon).", "r²SCAN saddle search and search for lower states, in the DFT code (257 atoms): 1,548 s on 16 vCPUs (AMD EPYC).", "r²SCAN saddle searches and searches for lower states under strain, in the DFT code (257 atoms): 13,786 s on 16 vCPUs (Intel Xeon).", "HSE06 relaxation and search for lower states of the perfect supercell, in the DFT code (256 atoms): 41 s on one H200.", "HSE06 relaxation and search for lower states, in the DFT code (257 atoms): 46 s on one H100.", "HSE06 saddle search and search for lower states, in the DFT code (257 atoms): 70 s on one H100.", "PBEsol relaxation and search for lower states of the perfect supercell, in the DFT code (256 atoms): 328 s on 16 vCPUs (AMD EPYC 9755).", "PBEsol relaxation and search for lower states, in the DFT code (257 atoms): 241 s on 16 vCPUs (AMD EPYC 9755).", "PBEsol saddle search and search for lower states, in the DFT code (257 atoms): 601 s on 16 vCPUs (AMD EPYC 9755)."]}